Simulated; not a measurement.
{"step": "HCOOH* + F* → HCOO* + HF*", "covered_by": "F*, 12 in the cell, or 11.8 a nm²", "face": "Ru(0001)", "about": "Part of a network of reactions for the thermal atomic layer deposition of Ru on itself. The slab was cut from the crystal at rev-vdW-DF2's lattice (a = 2.711, c = 4.276 Å), and is 6.4 Å thick, with its lowest 50% of atoms held. In rev-vdW-DF2's tests of this slab with Cl, CO and an adatom, a finer k-mesh than the energies' moved an energy of adsorption by up to 0.01 eV (0.5%), a wider cell (where the site was the same) by 0.01 eV (0.6%), and more held layers by 0.07 eV (3.3%), where the percentages are of those energies' mean size.", "method": "Plane-wave PAW DFT in our DFT code. rev-vdW-DF2 made the structures and vibrations, from starts that learned potentials proposed, and r²SCAN+rVV10, optB88-vdW and RPBE are single points on those structures. optB88-vdW is close kin to rev-vdW-DF2, so their agreement shows little. RPBE has no dispersion, so it binds large fragments too weakly, to the slab and to each other. A star marks what is adsorbed. Energies are electronic, with no zero-point energy unless they say so. PET-MAD ran with D3 dispersion. The slab is Ru64, with its lowest 32 atoms held, in a cell of 1.02 nm² by 22.5 Å, with a dipole correction. Its k-mesh is 2×2 shifted for structures and 3×3 shifted for energies, which are extrapolated from a Gaussian smearing of 0.2 eV. Each energy had a search for lower electronic states. rev-vdW-DF2's also tested for a magnet, and the other methods have spin only where it found one. In a bond or a structure the slab's atoms are marked (s) and the layer's (l), and z is from the slab's highest atom under the layer alone. Atoms count as bonded within 1.22 times the sum of their covalent radii plus 0.1 Å, and hollows of different stacking aren't told apart. Wavenumbers are with the slab held still, so by the reduced mass the stretch of a bond to one of its atoms is too low, by up to about half where that atom is much the lighter. The layer is held still too, so the stretch of a heavy atom's bond to one of its light atoms can be several times too low. The layer's copies are spectators, and whatever the equation names is added to them. Every structure has that same count, which stay whole on the slab but are arranged anew, and its energy is taken against the layer alone, as its own search arranged it, which needn't be the lowest way. What is added can squeeze the spectators into the rest of a small cell, which can cost more than on a wide face at this coverage. Only a metal atom that is added, bare or in a complex, may bond to spectators, and not if one of its ligands is their like. Any other bond to one counts as another species, and so as another step. Whether such a layer would form, or last at a process's temperature, isn't tested here. Each reactant and product is at its lowest found, in a cell of its own with the whole layer.", "the_layer_alone_in_rev-vdW-DF2": {"copies_by_their_bonds": {"F to 3 Ru": 8, "F to 1 Ru": 4}}, "search": "The learned potential PET-MAD began 18 scans and 40 guesses with the bonds half made, tried tops in 96 further arrangements of the spectators, and refined the lowest. DFT tried 2 of its lowest paths, and a lower one may exist. Moves between sites, of the spectators too, are taken to be faster than the step.", "known_errors": ["Against 15 barriers of small molecules on Ru, Rh, Ir and NiAl, derived from measurements (three are those of functionals that match molecular beams, one of them RPBE), the mean absolute error was 0.41 eV (46% of the mean size) in rev-vdW-DF2, 0.50 (55%) in r²SCAN+rVV10, 0.35 (39%) in optB88-vdW and 0.16 (18%) in RPBE. On average rev-vdW-DF2 put the 7 from the gas 0.56 eV (77%) too low, the 5 splittings on the surface 0.29 eV (31%) too low and the 3 recombinations 0.28 eV (22%) too high. In rev-vdW-DF2, 29 differences between them of over 0.2 eV (0.87 on average) were 58% off, and 86% had the right sign. So rev-vdW-DF2 missed our pass mark (0.2 eV and 25%, with differences under 50% off and 85% right in sign). RPBE met it. Trends between faces are barely tested. No measured case had a halogen, a precursor or a large ligand, or was on Mo or a silicide.", "That check is of clean faces. Among spectators only two values were checked, water's binding among O on Ru and CO's barrier to burning among O on Rh (with 0.44 of a layer, against the measured 0.5), and the mean absolute error was 0.18 eV (20% of the mean size) in rev-vdW-DF2, 0.33 (37%) in r²SCAN+rVV10, 0.18 (21%) in optB88-vdW and 0.27 (30%) in RPBE. These are too few for a pass.", "A lower arrangement may exist. A fragment that is no step's reactant has seldom had such a start.", "Of 161 random states and tops on covered faces, a search twice as long from another seed found one lower by over 0.1 eV for 29 (18%), by 1.12 eV at most, and only a higher one for 25. It found one for 1 of the 2 that had none.", "In 14 random cases with no spin in the narrower cells, VASP's r²SCAN+rVV10 gave the saddles' heights over their two ends within 0.008 eV of this program's on average (1.0% of their mean size), and 0.04 eV at worst."], "outcome": "On the lowest proposed path DFT couldn't converge this step's saddle, so the barrier is only an estimate, which may be too high or too low. The top is no stationary point: DFT relaxed it with its reacting coordinates held where PET-MAD's path was highest, and with springs on any other bond within the adsorbate that was about to part. ", "top_above_the_reactants_eV": {"clean": {"rev-vdW-DF2": -0.11, "r²SCAN+rVV10": -0.14, "optB88-vdW": -0.13, "RPBE": -0.06}}, "top_above_the_products_eV": {"clean": {"rev-vdW-DF2": 0.17, "r²SCAN+rVV10": 0.14, "optB88-vdW": 0.15, "RPBE": 0.23}}, "reaction_energy_eV": {"covered": {"rev-vdW-DF2": -0.12, "r²SCAN+rVV10": -0.44, "optB88-vdW": -0.08, "RPBE": 0.42, "range": "0.86 eV, 325% of their mean size (0.36 eV without RPBE)", "signs": "differ, but only by RPBE's"}, "clean": {"rev-vdW-DF2": -0.28, "r²SCAN+rVV10": -0.28, "optB88-vdW": -0.28, "RPBE": -0.28}}, "in_rev-vdW-DF2": {"apart": {"HCOOH*": "O to 1 Ru", "F*": "F to 3 Ru", "HF*": "F to 1 Ru", "HCOO*": "O to 1 Ru (×2)"}, "at_the_top": {"bonds_to_the_slab_Å": {"O1–Ru(s)": [2.07, 2.1], "F6–Ru(s)": [2.22]}, "own_bonds_Å": {"O1–C2": 1.37, "C2–H3": 1.11, "C2–O4": 1.2, "H5–F6": 0.96}, "bader_charge_e": -0.35, "bader_charges_e": {"O1": -1.02, "C2": 1.55, "H3": 0.14, "O4": -1.08, "H5": 0.74, "F6": -0.68}, "work_function_eV": {"the_layer_alone": 7.5, "with_it": 7.33}, "wavenumbers_cm-1": "315i 85 124 159 203 237 269 279 290 336 713 761 941 987 1302 1709 2962 3355", "to_the_nearest_spectators_Å": ["H5–F(l) 1.69", "F6–F(l) 2.47", "O1–F(l) 2.51"]}}, "notes": ["HF* is bound differently on the clean face (no bond to the slab), so the two faces' values are of unlike states.", "Where a top lies below the reactants or the products, the barrier is only the rise to the higher of those."], "notes_on_the_results": {"doubts": ["In rev-vdW-DF2 1 of 6 starts of HF* didn't stay as they were. The lowest of those bonded to a spectator, or changed or pushed off one, 0.31 eV above the given state."]}, "run_times": ["a search for a fragment's layers with the learned potential PET-MAD (88 atoms): 1,569 s on 16 vCPUs (AMD EPYC).", "anneals by molecular dynamics, and relaxations with a learned potential, and not DFT (76 atoms): 120 s on one shared H100.", "relaxations with a learned potential, and not DFT (76 atoms): 2 s on one shared H100.", "rev-vdW-DF2 relaxation of a slab in our DFT code, 4 runs (76 atoms): 44 to 110 s each on 16 vCPUs (AMD EPYC).", "rev-vdW-DF2 single point on a slab in our DFT code, with a search for lower electronic states, 3 runs (76 to 82 atoms): 32 to 539 s each on 16 vCPUs (AMD EPYC, Intel Xeon).", "a search for a fragment's poses with the learned potential PET-MAD (69 atoms): 489 s on 16 vCPUs (AMD EPYC).", "a search for a step's saddles with the learned potential PET-MAD, 2 runs (70 to 82 atoms): 957 to 1,637 s each on 16 vCPUs (AMD EPYC, Intel Xeon).", "a search for a fragment's poses among spectators with the learned potential PET-MAD (81 atoms): 557 s on 16 vCPUs (Intel Xeon).", "rev-vdW-DF2 search for a saddle and its ends in our DFT code, with the learned potential PET-MAD choosing the steps (82 atoms): 1,490 s on 16 vCPUs (Intel Xeon).", "r²SCAN+rVV10 single point on a slab in our DFT code, with a search for lower electronic states, 2 runs (76 to 82 atoms): 122 to 185 s each on 16 vCPUs (AMD EPYC).", "optB88-vdW single point on a slab in our DFT code, with a search for lower electronic states, 2 runs (76 to 82 atoms): 39 to 59 s each on 16 vCPUs (AMD EPYC).", "RPBE single point on a slab in our DFT code, with a search for lower electronic states, 2 runs (76 to 82 atoms): 35 to 86 s each on 16 vCPUs (AMD EPYC, Intel Xeon).", "rev-vdW-DF2 force constants of an adsorbate by finite differences in our DFT code (82 atoms): 438 s on 16 vCPUs (AMD EPYC)."]}